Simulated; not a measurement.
{"film": "amorphous Y₂Si₂O₇", "gas": "H₂O", "bond": "Y–O", "reaction": "Y–O + H₂O → Y–OH + H–O", "method": "Plane-wave PAW DFT in VASP 6.6.1, at Γ, in fixed periodic cells with one molecule and no spin. The learned potential PET-MAD, with D3(BJ), proposed paths from each bond's roomiest sides, chose the bonds that DFT repeats, and chose the optimiser's steps. r²SCAN+rVV10 converged every minimum and saddle on its own forces at 400 eV, and relaxed down both sides of each saddle. Vibrations, and the energies that an outcome or a doubt quotes, are also at those settings. The other energies are single points at those structures, at 600 eV and with harder PAW datasets for most non-metals, in r²SCAN+rVV10, r²SCAN, rev-vdW-DF2 and PBE0-D3(BJ), of which the last three may prefer other structures. The top and the products were also tried as a triplet and with opposed spins, in r²SCAN+rVV10.", "cells": "The film is modelled by 5 periodic cells, with no surface, which were chosen from 8 for a low energy and a wide gap. They were quenched from the melt, with springs to keep hot anions from pairing: 5 by the learned potential NEP89, under 1 GPa, at a median of about 9 K/ps. The learned potential PET-MAD-S 1.6 then annealed each briefly and kept whichever of 210 or more local disturbances lowered it, and r²SCAN+rVV10 relaxed it to zero stress. This record uses 3 of them, with their atoms relaxed again in VASP.", "atoms_in_a_cell": {"O": 70, "Si": 20, "Y": 20}, "check_against_measurements": "These reactions missed our check against the literature, which is thin, and covers only H₂O and H₂ at Si–O, Ge–O, Si–Si and Si–N. With zero-point energies, r²SCAN+rVV10's lowest energies of reaction were 0.5 to 1.6 eV under four measured enthalpies, in silica, a sodium silicate and amorphous silicon, with one sign right. That mean error of 1.1 eV, or 530% of their size, misses both our first mark of 35% and the looser 0.3 eV that replaced it. Looking afterwards, we found each measured value between our lowest and typical ones, so these quickly made cells' most strained bonds are probably weaker than those that such measurements see. Only two of three measured orders were right, as H₂ came out harder to free from silicon than from its nitride. Two barriers met their mark of 25% on average, which says little: H₂'s release from silicon was 36% too high, and SiO₂'s typical barrier for H₂O matched a value that a model only extrapolates from the growth of cracks.", "known_errors": "In 14 such reactions of small molecules, all four functionals put the top too low against CCSD(T), by 0.16 to 0.23 eV on average (12 to 18%). So their agreement doesn't bound the error, and a rate may be 10³ to 10⁴ times too high at 25 °C, though tunnelling would raise the true one. Their energies of reaction were 0.03 to 0.05 eV off (4 to 8%). At 26 bonds in films, none of them a sulphide or selenide, our second DFT code agreed in r²SCAN+rVV10 to about 0.01 eV (1 to 2%). So did a 2×2×2 mesh, but for In₂O₃ and silicon's Si–Si, where it was 0.05 to 0.08 eV higher (3 to 13%). The search can miss the molecule's lowest pose near a bond, which leaves a barrier too low. The rest is by the learned potential. In a cell twice as wide, tops moved by 0.05 eV on average (3%) and products by 0.08 eV (13%), mostly down. The choice of random bonds leaves a typical value unsure by about 0.2 eV (11% of a top, and 27% of an energy of reaction), and a lowest value depends on these cells' few most strained bonds. The search is less sure in a film with a metal. In three of six such cases, twice the effort found a top or products 0.3 to 0.4 eV lower (about half the lowest values' mean size). It moved medians by up to 0.4 eV (45% of their mean size) for H₂O, and by up to 1.9 eV (160%) for HBr in Al₂O₃, so a large molecule's typical values in a dense film mean little.", "definitions": "The molecule H–Y splits across one of the film's bonds M–X, to give M–Y and X–H. Here M is Y, X is O, and Y is the molecule's O. At a metal, Y usually ends among several cations, of which M is only one and needn't be the nearest, so a film's different bonds can give much the same products. Energies over the free gas include the strain of making room in a cell of fixed volume, which a surface would spare, and which can outweigh the bonds' own energies in a dense film or for a large molecule. The molecule reacts alone, inside the film. A second molecule, a surface, a charge or a radical can lower the barrier greatly. Other reactions, as where H goes to an atom that isn't bonded to M, weren't searched, and may be easier or end lower. These products too may lie lower once they have moved further apart. The top is the path's highest saddle, and the barrier counts from the lowest minimum found before it, which is usually the intact molecule near the bond or bound to M. Its way through the film to that minimum isn't included, and may be the slower step. The potential also proposed other forms of the molecule and of the products near the path's two ends, and the ways between those and the path weren't followed. The energy of reaction is that of the products' lowest form found. Where the film relaxed lower once the gas was taken away, energies count from that. Rates are for one bond, by harmonic transition-state theory, with no tunnelling or back reaction. Only the molecule, M, X and X's own H vibrate, none more softly than 60 cm⁻¹. A prefactor goes with the barrier as given, and so holds the zero-point term. The rate at 1 bar is the rate once there times the chance that a molecule is there, in equilibrium with an ideal gas, and free energies have each gas at 1 bar. The film needn't last at these temperatures.", "search": "The cells have 384 such bonds. The potential searched 24 at random, and 24 more whose tops or products were their cell's lowest in a quicker look at the rest. At the random ones it found a saddle at 14, products that didn't last at 5, no path at 3, other bonds reacting too or instead at 1 and the molecule falling apart once it was put there at 1. Those counts aren't DFT's. At each bond with a barrier the potential then tried eight more poses of the intact molecule, and any in which the film had moved far or settled was passed over. DFT relaxed the lowest if it looked likely to add at least 0.08 eV and a tenth to the barrier, beyond any lasting change of the film at the path's start. ", "summary_eV": {"the lowest top over the free gas": {"note": "Of the 6 bonds studied, the molecule falls apart with no barrier once it's put there at 1. The lowest start with no barrier lies about 1.3 eV under the free gas, in r²SCAN+rVV10."}, "the barrier at the bond with the lowest top": {"note": "Of the 6 bonds studied, the molecule falls apart with no barrier once it's put there at 1."}, "the lowest energy of reaction": {"r²SCAN+rVV10": -1.73, "r²SCAN": -1.49, "rev-vdW-DF2": -1.46, "PBE0-D3(BJ)": -1.72, "note": "M and X stay bonded."}, "a typical top over the free gas": {"r²SCAN+rVV10": 0.66, "r²SCAN": 0.91, "rev-vdW-DF2": 0.85, "PBE0-D3(BJ)": 0.73, "note": "It's over 3 bonds. The potential found a path of this reaction's own at only 15 of 24 random bonds. M and X stay bonded at 3 of them."}, "a typical barrier": {"note": "None is given at a metal, where it would mostly measure dragging a bound molecule from another cation to a crowded bond."}, "a typical energy of reaction": {"r²SCAN+rVV10": 0.03, "r²SCAN": 0.3, "rev-vdW-DF2": 0.24, "PBE0-D3(BJ)": 0.17, "note": "It's over 3 bonds. The potential found a path of this reaction's own at only 15 of 24 random bonds. M and X stay bonded at 3 of them."}}, "methods_agree_on": {"the sign of the lowest energy of reaction": true, "the sign of a typical energy of reaction": true, "the order of the bonds' tops": true, "the order of their energies of reaction": true}, "bonds": [{"cell": 2, "atoms_M_and_X": [107, 70], "chosen_for": "being typical", "outcome": "The path has 2 saddles. On the way H rests on another atom than X. The barrier counts from another minimum of the molecule's, which lies 0.34 eV under the path's start. The molecule rests on another atom than M, and the barrier includes its move from there, where it may split more easily. With the rest of the film held, the reacting atoms have no unstable vibration at the top, so their softest stands in for it, and any rate is rougher. The products' lowest form is 0.39 eV under the path's own end. M and X stay bonded in the products.", "over_the_free_gas_and_the_bare_film_eV": {"before the top": {"r²SCAN+rVV10": -0.22, "r²SCAN": 0.03, "rev-vdW-DF2": 0.04, "PBE0-D3(BJ)": -0.19}, "top": {"r²SCAN+rVV10": 0.53, "r²SCAN": 0.79, "rev-vdW-DF2": 0.7, "PBE0-D3(BJ)": 0.61}, "products": {"r²SCAN+rVV10": -0.03, "r²SCAN": 0.25, "rev-vdW-DF2": 0.13, "PBE0-D3(BJ)": 0.16}}, "barrier_eV": {"r²SCAN+rVV10": 0.75, "r²SCAN": 0.76, "rev-vdW-DF2": 0.66, "PBE0-D3(BJ)": 0.81}, "r²SCAN+rVV10": {"zero-point_energies_to_add_eV": {"before the top": 0.11, "top": 0.09, "products": 0.06}, "each_step's_start,_saddle_and_end_over_the_path's_start,_at_the_search's_settings,_eV": [[0.0, 0.39, -0.28], [-0.28, 0.43, 0.23]], "bare_film": {"M's_neighbours_Å": "O 2.18, O 2.23, O 2.31, O 2.32, O 2.36, O 2.38, O 2.76", "X's_neighbours_Å": "Si 1.65, Y 2.20, Y 2.31", "angles_at_X_from_M_degrees": [87, 127], "distances_Å": {"M–X": 2.31}, "Bader_charges": {"M": 2.24, "X": -1.56}, "gap_at_Γ_eV": {"r²SCAN+rVV10": 4.62, "PBE0-D3(BJ)": 6.63}}, "before the top": {"distances_Å": {"M–X": 2.28, "M–Y": 3.49, "Y–H": 1.04, "X–H": 2.75}, "Bader_charges": {"M": 2.24, "X": -1.56, "Y": -1.36, "H": 0.64}, "Y's_neighbours_Å": "H 0.98, H 1.04, Y 2.36, Y 2.67", "other_bonds_changed": {"made": {"O–Si": 1, "O–Y": 1, "Y–O(Y)": 2}, "parted": {"O–Y": 2}}, "gap_at_Γ_eV": {"r²SCAN+rVV10": 4.69, "PBE0-D3(BJ)": 6.7}}, "top": {"distances_Å": {"M–X": 3.19, "M–Y": 2.28, "Y–H": 3.12, "X–H": 1.01}, "Bader_charges": {"M": 2.29, "X": -1.5, "Y": -1.4, "H": 0.65}, "other_bonds_changed": {"made": {"O–Y": 2, "Y–O(Y)": 1}, "parted": {"O–Y": 3, "O–Y(M)": 1}}, "gap_at_Γ_eV": {"r²SCAN+rVV10": 4.4, "PBE0-D3(BJ)": 6.42}}, "products": {"distances_Å": {"M–X": 2.52, "M–Y": 2.32, "Y–H": 2.32, "X–H": 1.09}, "Bader_charges": {"M": 2.28, "X": -1.51, "Y": -1.38, "H": 0.64}, "Y's_neighbours_Å": "H 0.97, Y 2.32, Y 2.39", "other_bonds_changed": {"made": {"O–Y": 6, "O–Si": 1, "O–Y(M)": 1, "Y–O(Y)": 1}, "parted": {"O–Y": 4, "O–Y(M)": 1}}, "gap_at_Γ_eV": {"r²SCAN+rVV10": 4.77, "PBE0-D3(BJ)": 6.76}}, "atoms_about_M_at_the_top_Å": "Y(M) 0.00 0.00 0.00; O -1.65 -1.44 0.28; O -1.27 1.02 1.54; O 0.50 -1.53 1.59; O(Y) 2.06 -0.41 -0.91; O -0.69 1.96 -0.97; H 2.22 -1.36 -0.73; O 1.08 2.28 1.32; O(X) 0.83 0.99 -2.92; O 1.27 -2.95 -0.51; Si -0.48 1.96 -2.58; O 2.53 2.56 -0.88; O -1.79 1.24 -3.17; Y 3.78 0.90 0.04; H(H) 1.57 1.57 -3.27; Y 1.85 -0.87 -3.62; O 0.01 3.37 -3.17; O 4.25 0.83 -2.20; O 2.74 2.26 -4.21; Y 3.99 3.03 -2.50; O 2.04 0.17 -5.58; Y 1.26 3.79 -5.14; Si 3.05 1.41 -5.60", "rates": {"25 °C": {"log10_prefactor_per_s": 13.0, "log10_rate_once_there_per_s": 0.3, "log10_rate_at_1_bar_per_s": -5.6, "its_range_over_the_methods": [-10.0, -5.6], "free_energy_of_reaction_eV": 0.47}, "400 °C": {"log10_prefactor_per_s": 13.0, "log10_rate_once_there_per_s": 7.5, "log10_rate_at_1_bar_per_s": -0.1, "its_range_over_the_methods": [-2.0, -0.1], "free_energy_of_reaction_eV": 1.11}, "900 °C": {"log10_prefactor_per_s": 13.1, "log10_rate_once_there_per_s": 9.9, "log10_rate_at_1_bar_per_s": 1.9, "its_range_over_the_methods": [0.8, 1.9], "free_energy_of_reaction_eV": 1.91}}}}, {"cell": 2, "atoms_M_and_X": [108, 48], "chosen_for": "a low top", "outcome": "Once put beside the bond, the molecule falls apart with no barrier. It was let go from a structure that the potential had relaxed with the molecule held together, which is no minimum, and which r²SCAN+rVV10 at 400 eV puts about 1.3 eV under the free gas.", "over_the_free_gas_and_the_bare_film_eV": {"products": {"r²SCAN+rVV10": -1.38, "r²SCAN": -1.12, "rev-vdW-DF2": -1.15, "PBE0-D3(BJ)": -1.28}}, "r²SCAN+rVV10": {"zero-point_energies_to_add_eV": {"products": 0.1}, "bare_film": {"M's_neighbours_Å": "O 2.25, O 2.30, O 2.32, O 2.32, O 2.39, O 2.47, O 2.68, O 2.68", "X's_neighbours_Å": "Si 1.65, Y 2.39, Y 2.47", "angles_at_X_from_M_degrees": [92, 112], "distances_Å": {"M–X": 2.39}, "Bader_charges": {"M": 2.27, "X": -1.57}, "gap_at_Γ_eV": {"r²SCAN+rVV10": 4.62, "PBE0-D3(BJ)": 6.63}}, "products": {"distances_Å": {"M–X": 3.22, "M–Y": 2.28, "Y–H": 1.43, "X–H": 1.04}, "Bader_charges": {"M": 2.29, "X": -1.52, "Y": -1.38, "H": 0.67}, "Y's_neighbours_Å": "H 0.97, Y 2.28, Y 2.33", "other_bonds_changed": {"made": {"Y–O(Y)": 1}, "parted": {"O–Y": 1}}, "gap_at_Γ_eV": {"r²SCAN+rVV10": 4.67, "PBE0-D3(BJ)": 6.67}}, "atoms_about_M_in_the_products_Å": "Y(M) 0.00 0.00 0.00; O 2.17 0.24 -0.48; O(Y) 0.61 1.64 1.45; O 1.09 -1.75 1.12; O -2.17 0.96 0.12; O -0.08 -0.49 -2.33; O -0.88 -2.20 -0.48; O -0.30 2.17 -1.27; O -1.74 -0.89 1.88; H(H) 0.65 0.78 2.59; H 0.07 2.45 1.50; Si -0.92 -1.88 -2.03; O(X) 0.68 -0.10 3.14; Si 1.77 -1.15 2.46; Y 2.90 1.83 1.08; O 3.11 -0.34 2.05; O 2.08 3.13 -0.44; Y -1.47 -0.01 4.03; O 1.99 -2.48 3.36; O -0.85 4.10 2.23; O 2.44 1.90 3.59; O -1.27 2.17 4.06; O -0.45 -1.86 4.94; Si 2.36 1.03 5.02; O 2.86 -0.51 5.00; O 0.84 0.90 5.67", "rates": {"25 °C": {"free_energy_of_reaction_eV": -0.82}, "400 °C": {"free_energy_of_reaction_eV": -0.16}, "900 °C": {"free_energy_of_reaction_eV": 0.69}}}}, {"cell": 2, "atoms_M_and_X": [110, 59], "chosen_for": "being typical", "outcome": "The path has one saddle. The barrier counts from another minimum of the molecule's, which lies 0.12 eV under the path's start. The molecule rests on another atom than M, and the barrier includes its move from there, where it may split more easily. With the rest of the film held, the reacting atoms have no unstable vibration at the top, so their softest stands in for it, and any rate is rougher. M and X stay bonded in the products.", "over_the_free_gas_and_the_bare_film_eV": {"before the top": {"r²SCAN+rVV10": 0.68, "r²SCAN": 0.93, "rev-vdW-DF2": 0.85, "PBE0-D3(BJ)": 0.77}, "top": {"r²SCAN+rVV10": 0.84, "r²SCAN": 1.09, "rev-vdW-DF2": 1.03, "PBE0-D3(BJ)": 0.92}, "products": {"r²SCAN+rVV10": -0.09, "r²SCAN": 0.17, "rev-vdW-DF2": 0.15, "PBE0-D3(BJ)": 0.04}}, "barrier_eV": {"r²SCAN+rVV10": 0.16, "r²SCAN": 0.16, "rev-vdW-DF2": 0.18, "PBE0-D3(BJ)": 0.15}, "r²SCAN+rVV10": {"zero-point_energies_to_add_eV": {"before the top": 0.04, "top": 0.06, "products": 0.14}, "bare_film": {"M's_neighbours_Å": "O 2.22, O 2.23, O 2.25, O 2.26, O 2.29, O 2.37, O 2.44", "X's_neighbours_Å": "Si 1.59, Y 2.27, Y 2.37", "angles_at_X_from_M_degrees": [87, 129], "distances_Å": {"M–X": 2.37}, "Bader_charges": {"M": 2.28, "X": -1.56}, "gap_at_Γ_eV": {"r²SCAN+rVV10": 4.62, "PBE0-D3(BJ)": 6.63}}, "before the top": {"distances_Å": {"M–X": 2.64, "M–Y": 2.99, "Y–H": 1.0, "X–H": 1.53}, "Bader_charges": {"M": 2.28, "X": -1.54, "Y": -1.38, "H": 0.65}, "Y's_neighbours_Å": "H 1.00, H 1.17, Y 2.12", "other_bonds_changed": {"made": {"O–Y": 3, "Y–O(Y)": 1}, "parted": {"O–Y": 2}}, "gap_at_Γ_eV": {"r²SCAN+rVV10": 4.89, "PBE0-D3(BJ)": 6.91}}, "top": {"distances_Å": {"M–X": 2.73, "M–Y": 2.4, "Y–H": 1.09, "X–H": 1.35}, "Bader_charges": {"M": 2.29, "X": -1.52, "Y": -1.36, "H": 0.63}, "other_bonds_changed": {"made": {"O–Y": 4, "Y–O(Y)": 1}, "parted": {"O–Y": 2}}, "gap_at_Γ_eV": {"r²SCAN+rVV10": 4.9, "PBE0-D3(BJ)": 6.91}}, "products": {"distances_Å": {"M–X": 2.63, "M–Y": 2.43, "Y–H": 2.73, "X–H": 0.98}, "Bader_charges": {"M": 2.3, "X": -1.43, "Y": -1.36, "H": 0.62}, "Y's_neighbours_Å": "H 0.98, Y 2.17, Y 2.27, Y 2.43", "other_bonds_changed": {"made": {"O–Y": 3, "Y–O(Y)": 2}, "parted": {"O–Y": 3}}, "gap_at_Γ_eV": {"r²SCAN+rVV10": 4.89, "PBE0-D3(BJ)": 6.87}}, "atoms_about_M_at_the_top_Å": "Y(M) 0.00 0.00 0.00; O -1.71 -0.97 0.99; O -0.05 -2.02 -0.91; O -1.46 1.64 -0.42; O 0.16 0.25 -2.22; H(H) 2.37 0.16 -0.31; O(Y) 2.03 1.20 -0.40; O 1.07 1.21 1.89; O 1.26 -1.32 1.72; O(X) 2.36 -1.08 -0.83; H 2.37 1.29 -1.34; Si 1.91 -0.08 2.54; Y 1.57 -2.91 0.33; O 0.46 3.13 -1.53; Si 3.27 -0.67 -2.11; Y 2.75 3.06 0.53; O 3.01 0.87 -2.73; O 2.97 -1.69 -3.32; O 4.74 -0.76 -1.45; O 4.67 1.79 -0.61", "rates": {"25 °C": {"log10_prefactor_per_s": 12.3, "log10_rate_once_there_per_s": 9.6, "log10_rate_at_1_bar_per_s": -10.3, "its_range_over_the_methods": [-14.5, -10.3], "free_energy_of_reaction_eV": 0.51}, "400 °C": {"log10_prefactor_per_s": 12.6, "log10_rate_once_there_per_s": 11.4, "log10_rate_at_1_bar_per_s": -2.4, "its_range_over_the_methods": [-4.2, -2.4], "free_energy_of_reaction_eV": 1.16}, "900 °C": {"log10_prefactor_per_s": 12.7, "log10_rate_once_there_per_s": 12.0, "log10_rate_at_1_bar_per_s": 0.5, "its_range_over_the_methods": [-0.6, 0.5], "free_energy_of_reaction_eV": 1.99}}}}, {"cell": 3, "atoms_M_and_X": [96, 38], "chosen_for": "being typical", "outcome": "The path has one saddle. The barrier counts from another minimum of the molecule's, which lies 0.40 eV under the path's start. M and X stay bonded in the products.", "over_the_free_gas_and_the_bare_film_eV": {"before the top": {"r²SCAN+rVV10": -0.05, "r²SCAN": 0.19, "rev-vdW-DF2": 0.22, "PBE0-D3(BJ)": -0.01}, "top": {"r²SCAN+rVV10": 0.61, "r²SCAN": 0.86, "rev-vdW-DF2": 0.81, "PBE0-D3(BJ)": 0.67}, "products": {"r²SCAN+rVV10": 0.2, "r²SCAN": 0.47, "rev-vdW-DF2": 0.43, "PBE0-D3(BJ)": 0.32}}, "barrier_eV": {"r²SCAN+rVV10": 0.67, "r²SCAN": 0.67, "rev-vdW-DF2": 0.59, "PBE0-D3(BJ)": 0.68}, "r²SCAN+rVV10": {"zero-point_energies_to_add_eV": {"before the top": 0.14, "top": 0.03, "products": 0.14}, "top's_imaginary_wavenumber_with_the_rest_of_the_film_held_per_cm": 426, "bare_film": {"M's_neighbours_Å": "O 2.15, O 2.19, O 2.27, O 2.35, O 2.52, O 2.55, O 2.86", "X's_neighbours_Å": "Si 1.63, Y 2.19, Y 2.28", "angles_at_X_from_M_degrees": [108, 141], "distances_Å": {"M–X": 2.19}, "Bader_charges": {"M": 2.29, "X": -1.54}, "gap_at_Γ_eV": {"r²SCAN+rVV10": 4.72, "PBE0-D3(BJ)": 6.71}}, "before the top": {"distances_Å": {"M–X": 2.21, "M–Y": 2.44, "Y–H": 1.02, "X–H": 3.34}, "Bader_charges": {"M": 2.29, "X": -1.54, "Y": -1.34, "H": 0.65}, "Y's_neighbours_Å": "H 0.98, H 1.02, Y 2.44, Y 2.50, Y 2.70", "other_bonds_changed": {"made": {"Y–O(Y)": 2}}, "gap_at_Γ_eV": {"r²SCAN+rVV10": 4.75, "PBE0-D3(BJ)": 6.74}}, "top": {"distances_Å": {"M–X": 2.32, "M–Y": 2.7, "Y–H": 1.33, "X–H": 1.11}, "Bader_charges": {"M": 2.28, "X": -1.52, "Y": -1.33, "H": 0.66}, "other_bonds_changed": {"made": {"Y–O(Y)": 2}, "parted": {"O–Y": 1}}, "gap_at_Γ_eV": {"r²SCAN+rVV10": 4.63, "PBE0-D3(BJ)": 6.62}}, "products": {"distances_Å": {"M–X": 2.38, "M–Y": 2.43, "Y–H": 2.21, "X–H": 0.98}, "Bader_charges": {"M": 2.29, "X": -1.47, "Y": -1.32, "H": 0.66}, "Y's_neighbours_Å": "H 0.97, Y 2.34, Y 2.34, Y 2.43", "other_bonds_changed": {"made": {"Y–O(Y)": 2}}, "gap_at_Γ_eV": {"r²SCAN+rVV10": 4.66, "PBE0-D3(BJ)": 6.65}}, "atoms_about_M_at_the_top_Å": "Y(M) 0.00 0.00 0.00; O 1.00 1.82 0.30; O 1.59 -1.52 0.58; O(X) -0.81 -1.94 -0.99; O 0.07 0.36 2.36; H(H) -1.05 -2.15 0.07; H 0.15 -1.84 1.62; O 1.55 0.22 -1.92; O -1.17 0.81 -2.09; O(Y) -0.69 -2.24 1.35; O -2.80 -0.37 0.83; Si -0.12 -0.57 3.66; Si -1.01 -2.69 -2.45; Y 0.62 -3.75 0.02; O -0.36 -1.74 -3.59; O -1.48 -1.46 3.71; O -0.28 -4.10 -2.21; O -2.64 -2.80 -2.71; O -1.34 -4.49 0.74; O -3.51 -2.89 1.74; O 1.06 -4.26 2.23; Y -1.79 -3.61 2.94", "rates": {"25 °C": {"log10_prefactor_per_s": 14.7, "log10_rate_once_there_per_s": 3.5, "log10_rate_at_1_bar_per_s": -5.8, "its_range_over_the_methods": [-10.0, -5.8], "free_energy_of_reaction_eV": 0.8}, "400 °C": {"log10_prefactor_per_s": 13.9, "log10_rate_once_there_per_s": 8.9, "log10_rate_at_1_bar_per_s": -0.2, "its_range_over_the_methods": [-2.0, -0.2], "free_energy_of_reaction_eV": 1.45}, "900 °C": {"log10_prefactor_per_s": 13.6, "log10_rate_once_there_per_s": 10.8, "log10_rate_at_1_bar_per_s": 1.9, "its_range_over_the_methods": [0.9, 1.9], "free_energy_of_reaction_eV": 2.28}}}}, {"cell": 3, "atoms_M_and_X": [105, 7], "chosen_for": "a low top", "outcome": "The path has one saddle. The barrier counts from another minimum of the molecule's, which lies 0.53 eV under the path's start. M and X stay bonded in the products.", "over_the_free_gas_and_the_bare_film_eV": {"before the top": {"r²SCAN+rVV10": -1.74, "r²SCAN": -1.48, "rev-vdW-DF2": -1.52, "PBE0-D3(BJ)": -1.63}, "top": {"r²SCAN+rVV10": -1.12, "r²SCAN": -0.88, "rev-vdW-DF2": -0.87, "PBE0-D3(BJ)": -1.06}, "products": {"r²SCAN+rVV10": -1.49, "r²SCAN": -1.26, "rev-vdW-DF2": -1.2, "PBE0-D3(BJ)": -1.53}}, "barrier_eV": {"r²SCAN+rVV10": 0.62, "r²SCAN": 0.6, "rev-vdW-DF2": 0.65, "PBE0-D3(BJ)": 0.57}, "r²SCAN+rVV10": {"zero-point_energies_to_add_eV": {"before the top": 0.13, "top": 0.02, "products": 0.11}, "top's_imaginary_wavenumber_with_the_rest_of_the_film_held_per_cm": 345, "bare_film": {"M's_neighbours_Å": "O 2.26, O 2.31, O 2.32, O 2.41, O 2.43, O 2.59, O 2.61, O 2.62", "X's_neighbours_Å": "Si 1.62, Y 2.32, Y 2.40", "angles_at_X_from_M_degrees": [100, 163], "distances_Å": {"M–X": 2.32}, "Bader_charges": {"M": 2.32, "X": -1.56}, "gap_at_Γ_eV": {"r²SCAN+rVV10": 4.72, "PBE0-D3(BJ)": 6.71}}, "before the top": {"distances_Å": {"M–X": 2.31, "M–Y": 2.43, "Y–H": 0.98, "X–H": 4.34}, "Bader_charges": {"M": 2.33, "X": -1.56, "Y": -1.36, "H": 0.67}, "Y's_neighbours_Å": "H 0.98, H 1.00, Y 2.43, Y 2.45", "other_bonds_changed": {"made": {"Y–O(Y)": 1}}, "gap_at_Γ_eV": {"r²SCAN+rVV10": 4.8, "PBE0-D3(BJ)": 6.77}}, "top": {"distances_Å": {"M–X": 2.5, "M–Y": 2.36, "Y–H": 1.22, "X–H": 1.21}, "Bader_charges": {"M": 2.32, "X": -1.53, "Y": -1.37, "H": 0.64}, "other_bonds_changed": {"made": {"Y–O(Y)": 1}}, "gap_at_Γ_eV": {"r²SCAN+rVV10": 4.91, "PBE0-D3(BJ)": 6.87}}, "products": {"distances_Å": {"M–X": 2.56, "M–Y": 2.19, "Y–H": 2.58, "X–H": 0.98}, "Bader_charges": {"M": 2.32, "X": -1.46, "Y": -1.36, "H": 0.63}, "Y's_neighbours_Å": "H 0.97, Y 2.19, Y 2.21", "other_bonds_changed": {"made": {"Y–O(Y)": 1}, "parted": {"O(X)–Y": 1, "O–Y": 1}}, "gap_at_Γ_eV": {"r²SCAN+rVV10": 4.79, "PBE0-D3(BJ)": 6.76}}, "atoms_about_M_at_the_top_Å": "Y(M) 0.00 0.00 0.00; O 0.34 -2.25 -0.48; O -1.17 -0.01 -2.02; H(H) -2.03 1.13 0.24; O -0.62 0.38 2.24; O(Y) -2.35 -0.04 0.15; O 0.98 1.92 -1.14; O(X) -1.32 2.10 0.34; O 1.95 -0.52 -1.66; O 1.85 -0.92 1.60; O 1.81 1.55 1.34; H -2.81 -0.23 1.00; Si 1.75 -2.06 -1.27; Y -0.05 2.66 2.65; Y -3.24 -0.98 -1.73; Si -1.83 3.65 0.28; O -3.28 -0.06 2.48; O -1.19 4.50 -0.94; O -1.40 4.25 1.73; O -3.47 3.59 0.09; O -5.11 -0.01 -0.91", "rates": {"25 °C": {"log10_prefactor_per_s": 14.5, "log10_rate_once_there_per_s": 4.0, "log10_rate_at_1_bar_per_s": 4.0, "its_range_over_the_methods": [3.5, 4.9], "free_energy_of_reaction_eV": -0.93}, "400 °C": {"log10_prefactor_per_s": 13.6, "log10_rate_once_there_per_s": 8.9, "log10_rate_at_1_bar_per_s": 8.9, "its_range_over_the_methods": [8.7, 9.3], "free_energy_of_reaction_eV": -0.32}, "900 °C": {"log10_prefactor_per_s": 13.3, "log10_rate_once_there_per_s": 10.6, "log10_rate_at_1_bar_per_s": 9.2, "its_range_over_the_methods": [8.2, 9.2], "free_energy_of_reaction_eV": 0.46}}}}, {"cell": 3, "atoms_M_and_X": [105, 11], "chosen_for": "low products", "outcome": "The path has one saddle. The products' lowest form is 0.67 eV under the path's own end. M and X stay bonded in the products.", "over_the_free_gas_and_the_bare_film_eV": {"before the top": {"r²SCAN+rVV10": -1.74, "r²SCAN": -1.48, "rev-vdW-DF2": -1.52, "PBE0-D3(BJ)": -1.63}, "top": {"r²SCAN+rVV10": -0.94, "r²SCAN": -0.68, "rev-vdW-DF2": -0.75, "PBE0-D3(BJ)": -0.77}, "products": {"r²SCAN+rVV10": -1.73, "r²SCAN": -1.49, "rev-vdW-DF2": -1.46, "PBE0-D3(BJ)": -1.72}}, "barrier_eV": {"r²SCAN+rVV10": 0.79, "r²SCAN": 0.8, "rev-vdW-DF2": 0.77, "PBE0-D3(BJ)": 0.86}, "r²SCAN+rVV10": {"zero-point_energies_to_add_eV": {"before the top": 0.13, "top": 0.0, "products": 0.1}, "top's_imaginary_wavenumber_with_the_rest_of_the_film_held_per_cm": 378, "bare_film": {"M's_neighbours_Å": "O 2.26, O 2.31, O 2.32, O 2.41, O 2.43, O 2.59, O 2.61, O 2.62", "X's_neighbours_Å": "Si 1.61, Y 2.26, Y 2.51", "angles_at_X_from_M_degrees": [98, 141], "distances_Å": {"M–X": 2.26}, "Bader_charges": {"M": 2.32, "X": -1.56}, "gap_at_Γ_eV": {"r²SCAN+rVV10": 4.72, "PBE0-D3(BJ)": 6.71}}, "before the top": {"distances_Å": {"M–X": 2.31, "M–Y": 2.43, "Y–H": 0.98, "X–H": 3.18}, "Bader_charges": {"M": 2.33, "X": -1.56, "Y": -1.35, "H": 0.67}, "Y's_neighbours_Å": "H 0.98, H 1.00, Y 2.43, Y 2.45", "other_bonds_changed": {"made": {"Y–O(Y)": 1}}, "gap_at_Γ_eV": {"r²SCAN+rVV10": 4.8, "PBE0-D3(BJ)": 6.77}}, "top": {"distances_Å": {"M–X": 2.86, "M–Y": 2.39, "Y–H": 1.19, "X–H": 1.26}, "Bader_charges": {"M": 2.32, "X": -1.52, "Y": -1.33, "H": 0.63}, "other_bonds_changed": {"made": {"O(X)–Y": 1, "O–Y": 1, "Y–O(Y)": 1}, "parted": {"O(X)–Y": 1}}, "gap_at_Γ_eV": {"r²SCAN+rVV10": 4.84, "PBE0-D3(BJ)": 6.81}}, "products": {"distances_Å": {"M–X": 2.49, "M–Y": 2.18, "Y–H": 3.35, "X–H": 1.0}, "Bader_charges": {"M": 2.32, "X": -1.51, "Y": -1.37, "H": 0.68}, "Y's_neighbours_Å": "H 0.97, Y 2.18, Y 2.19", "other_bonds_changed": {"made": {"Y–O(Y)": 1}, "parted": {"O–Y": 1}}, "gap_at_Γ_eV": {"r²SCAN+rVV10": 4.92, "PBE0-D3(BJ)": 6.89}}, "atoms_about_M_at_the_top_Å": "Y(M) 0.00 0.00 0.00; O -1.21 0.08 -1.80; O -0.99 1.97 0.71; O(Y) -2.10 -1.02 0.54; O 0.35 -2.34 -0.46; H(H) -1.57 -0.98 1.61; O 0.99 1.91 -1.19; O 1.87 -0.57 -1.66; O 1.76 -0.96 1.60; O 1.77 1.47 1.31; O(X) -1.02 -0.49 2.63; H -2.88 -0.55 0.90; Y -3.19 -1.12 -1.64; Si -2.16 0.46 3.33; O 0.16 -3.21 2.76; O -3.51 0.08 2.49; O -1.88 2.03 3.44; Y -0.66 -2.15 4.43; O -2.32 0.02 4.88", "rates": {"25 °C": {"log10_prefactor_per_s": 15.0, "log10_rate_once_there_per_s": 1.5, "log10_rate_at_1_bar_per_s": 1.5, "its_range_over_the_methods": [0.3, 2.0], "free_energy_of_reaction_eV": -1.17}, "400 °C": {"log10_prefactor_per_s": 14.0, "log10_rate_once_there_per_s": 8.0, "log10_rate_at_1_bar_per_s": 8.0, "its_range_over_the_methods": [7.5, 8.2], "free_energy_of_reaction_eV": -0.53}, "900 °C": {"log10_prefactor_per_s": 13.7, "log10_rate_once_there_per_s": 10.3, "log10_rate_at_1_bar_per_s": 8.9, "its_range_over_the_methods": [7.7, 8.9], "free_energy_of_reaction_eV": 0.28}}}, "doubts": ["Some of these results are doubtful; see the notes after them."], "notes_on_the_results": {"doubts": ["The path's own end is only 0.12 eV under its top, so the way on to the products' lowest form may pass higher."]}}], "run_times": ["r²SCAN+rVV10 relaxation of the film alone, in VASP, 3 runs (110 atoms): 250 to 1,769 s each on 16 vCPUs (AMD EPYC).", "a search for the reaction's paths with the learned potential PET-MAD and D3(BJ), 3 runs (113 atoms): 7,119 to 8,376 s each on 8 vCPUs (AMD EPYC).", "r²SCAN+rVV10 search for the saddle and its two sides, in VASP, with the learned potential PET-MAD choosing the steps, 6 runs (113 atoms): 579 to 4,882 s each on 16 vCPUs (AMD EPYC, Intel Xeon).", "r²SCAN+rVV10 relaxation of the products, in VASP, with the learned potential PET-MAD choosing the steps, 6 runs (113 atoms): 249 to 628 s each on 16 vCPUs (AMD EPYC, Intel Xeon).", "single points in r²SCAN+rVV10, then rev-vdW-DF2, then r²SCAN, then PBE0-D3(BJ), in VASP, 19 runs (3 to 113 atoms): 158 to 4,007 s each on 16 vCPUs (AMD EPYC, Intel Xeon).", "r²SCAN+rVV10 vibrations of the reacting atoms, by finite differences, in VASP, 22 runs (110 to 113 atoms): 756 to 3,434 s each on 16 vCPUs (AMD EPYC, Intel Xeon).", "r²SCAN+rVV10 single points with no spin, opposed spins and as a triplet, in VASP, 11 runs (113 atoms): 641 to 3,074 s each on 16 vCPUs (AMD EPYC, Intel Xeon).", "r²SCAN+rVV10 relaxation of the film once the gas is taken out, in VASP, with the learned potential PET-MAD choosing the steps, 7 runs (110 atoms): 354 to 2,114 s each on 16 vCPUs (AMD EPYC, Intel Xeon).", "a search for the molecule's other poses with the learned potential PET-MAD and D3(BJ), 5 runs (113 atoms): 136 to 219 s each on 4 vCPUs (AMD EPYC, Intel Xeon).", "r²SCAN+rVV10 relaxation of the intact molecule, in VASP, with the learned potential PET-MAD choosing the steps, 2 runs (113 atoms): 153 to 261 s each on 16 vCPUs (AMD EPYC).", "r²SCAN+rVV10 relaxation and vibrations of the free gas, in VASP (3 atoms): 507 s on 16 vCPUs (Intel Xeon)."]}